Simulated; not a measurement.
{"formula": "Y3Pt4Zn2", "space_group": "C2/m", "property": "relaxed structure and formation energy", "method": {"name": "r²SCAN", "program": "our DFT code", "known_error": "On alloys and other crystals with few anions or none in our tests, it missed measured formation enthalpies by 0.05 eV per atom and volumes by 1.5% on average. Its competing phases and elements may have used any of our builds. Put on one zero, their energies agreed within 0.13 meV per atom in nine of ten, but about one magnetic run in fifty ended in another state."}, "notes": ["A learned potential took the relaxation's first steps, and DFT finished it. No distortion of lower symmetry was looked for, except any that an order of spins or orbitals brings, so the crystal may be unstable against one.", "The values with spin–orbit coupling rest on a further run, with no atom moved. All the others leave it out. In our tests on six compounds, our DFT code and VASP differed by 0.01 eV per atom on average in the coupling's effect on the formation energy.", "The hull is built from a list of measured and predicted phases of these elements, in the same method. Most of those were relaxed by a learned potential and then loosely by DFT, which in a few left the potential's cell as it was.", "In our tests the cohesive energies of 22 transition metals missed by 0.4 eV per atom on average, and a compound carries its elements' errors in proportion.", "The states at the Fermi level are averaged over about 0.1 eV.", "A label such as Y1 counts that element's sites, in the structure's order.", "The formation energy is relative to hcp Y (ferromagnetic in r²SCAN, unlike the real metal; the moments lower that metal by about 40 meV per Y atom), fcc Pt and hcp Zn.", "Our list of phases has no other structure of this formula, so none was compared."], "values": {"formation_energy_eV_per_atom": -1.071, "energy_above_hull_meV_per_atom": 47, "cohesive_energy_eV_per_atom": 5.3, "band_gap_eV": 0.0, "states_at_fermi_level_per_eV_per_atom": 0.53, "unenhanced_sommerfeld_coefficient_mJ_per_K2_per_mol_of_atoms": 1.26, "density_g_per_cm3": 10.92, "volume_Å3_per_atom": 19.91, "magnetic_order": "none", "formation_energy_with_spin_orbit_eV_per_atom": -1.039, "band_gap_with_spin_orbit_eV": 0.0, "states_at_fermi_level_with_spin_orbit_per_eV_per_atom": 0.54, "dimensions_of_bonding": 3, "is_polar": false, "nearest_neighbours_Å": {"Pt–Zn": 2.52, "Y–Pt": 2.9}, "neighbours": {"Y1": "8 Pt (4 at 2.97, 2 at 3.27 and 2 at 3.50 Å), 4 Zn at 3.37 Å and 2 Y at 3.68 Å", "Y2": "7 Pt at 2.90 to 3.07 Å, 4 Zn (2 at 3.09, 1 at 3.24 and 1 at 3.28 Å) and 2 Y at 3.42 and 3.68 Å [1 more Pt at 3.60 Å]", "Pt1": "3 Zn (2 at 2.52 and 1 at 2.71 Å), 1 Pt at 2.77 Å and 5 Y (2 at 3.02, 2 at 3.07 and 1 at 3.27 Å)", "Pt2": "1 Zn at 2.52 Å, 2 Pt at 2.75 Å and 6 Y (2 at 2.90, 3 at 2.97 and 1 at 3.50 Å)", "Zn": "4 Pt (3 at 2.52 and 1 at 2.71 Å) and 6 Y at 3.09 to 3.37 Å"}, "shortest_distances_of_other_pairs_Å": {"Zn–Zn": 3.41}, "lowest_mixture_of_other_formulas": [{"formula": "YPtZn", "space_group": "Pnma", "share_of_atoms": 0.476, "formation_energy_eV_per_atom": -1.04, "structure_is_by_analogy": true}, {"formula": "Y6Pt13Zn4", "space_group": "Im-3m", "share_of_atoms": 0.365, "formation_energy_eV_per_atom": -1.118, "structure_is_by_analogy": true}, {"formula": "YPt", "space_group": "Pnma", "share_of_atoms": 0.159, "formation_energy_eV_per_atom": -1.351, "structure_is_from": "the Materials Project"}], "energy_above_that_mixture_meV_per_atom": 47}, "structure": {"cell": {"a": 10.989, "b": 4.199, "c": 8.633, "beta": 115.91}, "sites": [["Y", "2a", 0, 0, 0], ["Y", "4i", 0.3611, 0, 0.3045], ["Pt", "4i", 0.0797, 0, 0.4124], ["Pt", "4i", 0.2912, 0, 0.9316], ["Zn", "4i", 0.3356, 0, 0.6686]], "relaxed_in": "r²SCAN", "before_relaxation": {"source": "a calculated one from the Alexandria database", "space_group": "C2/m", "cell": {"a": 11.078, "b": 4.226, "c": 8.718, "beta": 116.25}, "sites": [["Y", "2a", 0, 0, 0], ["Y", "4i", 0.3598, 0, 0.3055], ["Pt", "4i", 0.0779, 0, 0.4116], ["Pt", "4i", 0.2913, 0, 0.9328], ["Zn", "4i", 0.3367, 0, 0.6705]]}}, "notes_on_the_results": {"notes": ["No lower state came from starting with parallel or opposed spins."]}, "run_times": {"relaxation_and_ground_state": ["The learned potential PET-MAD, first guess at the structure, which DFT may not use (9 atoms): 10 s on 4 vCPUs (AMD EPYC).", "Our DFT code, r²SCAN single point, 4 runs (9 atoms): from 14 s (200 k-points, light settings) to 33 s (240 k-points, light settings) on 4 vCPUs, summing to 1.7 min.", "Our DFT code, r²SCAN single point, 9 runs: from 7 s (9 atoms, 200 k-points, spin-polarised, light settings) to 20 s (18 atoms, 120 k-points, spin-polarised, light settings) on 16 vCPUs (AMD EPYC), summing to 1.8 min.", "Our DFT code, r²SCAN relaxation (9 atoms, 240 k-points, 7 steps): 16 s on 16 vCPUs (AMD EPYC).", "Our DFT code, r²SCAN single point with band energies (9 atoms, 240 k-points, bands at 346 k-points): 16 s on 16 vCPUs (AMD EPYC).", "Our DFT code, r²SCAN single point with density of states (9 atoms, 108 k-points, 864-point k-mesh for the density of states): 10 s on 16 vCPUs (AMD EPYC).", "Our DFT code, r²SCAN+SOC single point with density of states (9 atoms, 108 k-points, 864-point k-mesh for the density of states): 34 s on 16 vCPUs (AMD EPYC).", "Together these used 56 vCPU-minutes."]}}